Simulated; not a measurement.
{"material": "amorphous Si₀.₉Ta₀.₁O₁.₇₆N₀.₂ on 4H-SiC", "family": "amorphous insulators on GaN and silicon carbide", "design": {"channel": "4H-SiC", "host": "Si", "guest": "Ta", "share": 0.1, "nitrogen": 0.1}, "what": "one periodic stack of amorphous Si₀.₉Ta₀.₁O₁.₇₆N₀.₂ and 4H-SiC(0001), with two interfaces", "formula": "Ta4C120H24N8O76Si153", "method": "Quenched from the melt with the learned potential PET-MAD, and partly relaxed in r²SCAN with the channel's inner planes held. The barriers use this stack's line-up, HSE06 edges for the channel, and dielectric-dependent PBE0 edges for the vibrating glass. The channel is two mirrored halves, whose backs are capped with hydrogen and face each other across a gap.", "check_against_measurements": {"summary": "Barriers for holes were compared with 18 photoemission values from three groups, mostly of simple oxides on GaN. A change of insulator within one group's values was 0.63 eV off, against 1.03 eV for predicting no change, but among the metal oxides alone it was hardly better than predicting no change. Barriers for electrons failed the same check (1.6 eV off, no better than no change), and oxynitrides, the interface's own dipole and the other properties are unchecked.", "properties": {"barrier for holes": {"bar": "missed, with an error in a change of 0.63 eV, where 0.5 was allowed and predicting no change gives 1.03", "least_change_taken_as_resolved": "0.65 eV"}}, "failed": {"barrier for electrons": "an error in a change of 1.63 eV, against a bar of 0.50 and 1.60 for predicting no change"}}, "known_limit": "Against 12 measured cases on GaN and SiC, ten of this method's conduction edges were within about 0.8 eV, as often high as low. MgO's was about 3 eV too low, and that of an oxide of Al and Ti 1.5 eV too high. So a change in the barrier for electrons between insulators was no better than predicting none.", "caveats": ["By our own rule, a cell is partly crystallised if its cations' strongest Bragg peak is over half a perfect crystal's. Glassy ones have 0.15 to 0.4 of it, and some lie between.", "The hybrid's gaps of these glasses can miss those of real films by about 2 eV either way. Silica's is 9.9 eV against a measured 8.9 (Afanas'ev and Stesmans, 2000), and MgO's barriers on GaN are 2.3 eV for holes and 0.1 for electrons, against a measured 1.2 and 2.8 (Supardan and colleagues, 2019)."], "against_photoemission": "This very pair wasn't compared. In the check's SiO₂ on 4H-SiC, the insulator's conduction edge over the channel's valence edge is 0.13 eV above one group's measured value, and the barrier for holes is 0.88 eV above one group's measured value. Nitrogen moves the valence edge, and this design may miss by another amount.", "quench_ps": 13.8, "partly_crystallised": false, "strongest_bragg_peak_of_the_cations": 0.303, "barriers_ev": {"electrons": 2.221, "holes": 2.655}, "r2scan_gap_at_one_k_point_ev": 2.862, "largest_force_left_ev_angstrom": 0.059, "structure_from_learned_potential": {"lattice_angstrom": [[9.228, 5.328, 0.0], [-9.228, 5.328, 0.0], [0.0, 0.0, 45.542]], "sites_fractional": [["Si", 0.0022, 0.5065, 0.6005], ["Si", 0.1707, 0.8366, 0.6003], ["Si", 0.0011, 0.9962, 0.6024], ["Si", 0.1708, 0.3371, 0.6021], ["Si", 0.3351, 0.6694, 0.6008], ["Si", 0.3373, 0.1763, 0.6038], ["Si", 0.5034, 0.503, 0.6009], ["Si", 0.668, 0.838, 0.602], ["Si", 0.4995, 0.0002, 0.6014], ["Si", 0.6756, 0.3317, 0.6033], ["Si", 0.8313, 0.6624, 0.6], ["Si", 0.8373, 0.173, 0.603], ["C", 0.1686, 0.6691, 0.587], ["C", 0.3353, 0.0073, 0.5884], ["C", 0.1671, 0.1672, 0.5889], ["C", 0.3357, 0.5028, 0.5875], ["C", 0.5014, 0.8351, 0.5873], ["C", 0.5072, 0.3358, 0.589], ["C", 0.6685, 0.6707, 0.5881], ["C", 0.8373, 0.0044, 0.5893], ["C", 0.668, 0.1643, 0.5883], ["C", 0.8344, 0.4989, 0.5867], ["C", 0.0006, 0.8311, 0.5878], ["C", 0.0041, 0.3387, 0.5888], ["Si", 0.1667, 0.6667, 0.5459], ["Si", 0.3339, 0.0023, 0.5467], ["Si", 0.1667, 0.1665, 0.547], ["Si", 0.3335, 0.5005, 0.5463], ["Si", 0.5004, 0.8337, 0.5462], ["Si", 0.5014, 0.3332, 0.5471], ["Si", 0.6665, 0.6673, 0.5464], ["Si", 0.834, 0.0012, 0.547], ["Si", 0.6666, 0.166, 0.5468], ["Si", 0.833, 0.4993, 0.5459], ["Si", 0.0002, 0.833, 0.5462], ["Si", 0.0008, 0.3343, 0.5467], ["C", 0.1667, 0.5, 0.5327], ["C", 0.3333, 0.8333, 0.5327], ["C", 0.1667, 1.0, 0.5327], ["C", 0.3333, 0.3333, 0.5327], ["C", 0.5, 0.6667, 0.5327], ["C", 0.5, 0.1667, 0.5327], ["C", 0.6667, 0.5, 0.5327], ["C", 0.8333, 0.8333, 0.5327], ["C", 0.6667, 1.0, 0.5327], ["C", 0.8333, 0.3333, 0.5327], ["C", 0.0, 0.6667, 0.5327], ["C", 0.0, 0.1667, 0.5327], ["Si", 0.1667, 0.5, 0.4912], ["Si", 0.3333, 0.8333, 0.4912], ["Si", 0.1667, 1.0, 0.4912], ["Si", 0.3333, 0.3333, 0.4912], ["Si", 0.5, 0.6667, 0.4912], ["Si", 0.5, 0.1667, 0.4912], ["Si", 0.6667, 0.5, 0.4912], ["Si", 0.8333, 0.8333, 0.4912], ["Si", 0.6667, 1.0, 0.4912], ["Si", 0.8333, 0.3333, 0.4912], ["Si", 0.0, 0.6667, 0.4912], ["Si", 0.0, 0.1667, 0.4912], ["C", 0.1667, 0.6667, 0.4773], ["C", 0.3333, 0.0, 0.4773], ["C", 0.1667, 0.1667, 0.4773], ["C", 0.3333, 0.5, 0.4773], ["C", 0.5, 0.8333, 0.4773], ["C", 0.5, 0.3333, 0.4773], ["C", 0.6667, 0.6667, 0.4773], ["C", 0.8333, 0.0, 0.4773], ["C", 0.6667, 0.1667, 0.4773], ["C", 0.8333, 0.5, 0.4773], ["C", 0.0, 0.8333, 0.4773], ["C", 0.0, 0.3333, 0.4773], ["Si", 0.1667, 0.6667, 0.4359], ["Si", 0.3333, 0.0, 0.4359], ["Si", 0.1667, 0.1667, 0.4359], ["Si", 0.3333, 0.5, 0.4359], ["Si", 0.5, 0.8333, 0.4359], ["Si", 0.5, 0.3333, 0.4359], ["Si", 0.6667, 0.6667, 0.4359], ["Si", 0.8333, 0.0, 0.4359], ["Si", 0.6667, 0.1667, 0.4359], ["Si", 0.8333, 0.5, 0.4359], ["Si", 0.0, 0.8333, 0.4359], ["Si", 0.0, 0.3333, 0.4359], ["C", 1.0, 0.5, 0.4222], ["C", 0.1667, 0.8333, 0.4222], ["C", 0.0, 0.0, 0.4222], ["C", 0.1667, 0.3333, 0.4222], ["C", 0.3333, 0.6667, 0.4222], ["C", 0.3333, 0.1667, 0.4222], ["C", 0.5, 0.5, 0.4222], ["C", 0.6667, 0.8333, 0.4222], ["C", 0.5, 1.0, 0.4222], ["C", 0.6667, 0.3333, 0.4222], ["C", 0.8333, 0.6667, 0.4222], ["C", 0.8333, 0.1667, 0.4222], ["Si", 1.0, 0.5, 0.3806], ["Si", 0.1667, 0.8333, 0.3806], ["Si", 0.0, 0.0, 0.3806], ["Si", 0.1667, 0.3333, 0.3806], ["Si", 0.3333, 0.6667, 0.3806], ["Si", 0.3333, 0.1667, 0.3806], ["Si", 0.5, 0.5, 0.3806], ["Si", 0.6667, 0.8333, 0.3806], ["Si", 0.5, 1.0, 0.3806], ["Si", 0.6667, 0.3333, 0.3806], ["Si", 0.8333, 0.6667, 0.3806], ["Si", 0.8333, 0.1667, 0.3806], ["C", 0.1667, 0.6667, 0.3667], ["C", 0.3333, 0.0, 0.3667], ["C", 0.1667, 0.1667, 0.3667], ["C", 0.3333, 0.5, 0.3667], ["C", 0.5, 0.8333, 0.3667], ["C", 0.5, 0.3333, 0.3667], ["C", 0.6667, 0.6667, 0.3667], ["C", 0.8333, 0.0, 0.3667], ["C", 0.6667, 0.1667, 0.3667], ["C", 0.8333, 0.5, 0.3667], ["C", 0.0, 0.8333, 0.3667], ["C", 0.0, 0.3333, 0.3667], ["H", 0.1667, 0.6667, 0.3432], ["H", 0.3333, 0.0, 0.3432], ["H", 0.1667, 0.1667, 0.3432], ["H", 0.3333, 0.5, 0.3432], ["H", 0.5, 0.8333, 0.3432], ["H", 0.5, 0.3333, 0.3432], ["H", 0.6667, 0.6667, 0.3432], ["H", 0.8333, 0.0, 0.3432], ["H", 0.6667, 0.1667, 0.3432], ["H", 0.8333, 0.5, 0.3432], ["H", 0.0, 0.8333, 0.3432], ["H", 0.0, 0.3333, 0.3432], ["Si", 0.9991, 0.5074, 0.0012], ["Si", 0.1648, 0.8358, 0.0018], ["Si", 0.9896, 0.9899, 0.9986], ["Si", 0.161, 0.3295, 0.0025], ["Si", 0.3275, 0.668, 0.9997], ["Si", 0.3305, 0.164, 0.9989], ["Si", 0.4952, 0.5012, 0.9999], ["Si", 0.6586, 0.8425, 0.9984], ["Si", 0.4955, 0.0021, 0.9993], ["Si", 0.6753, 0.3467, 0.9967], ["Si", 0.828, 0.6713, 0.0017], ["Si", 0.8341, 0.1729, 0.0008], ["C", 0.1657, 0.67, 0.0145], ["C", 0.3323, 0.0028, 0.0148], ["C", 0.161, 0.1607, 0.0126], ["C", 0.3296, 0.5006, 0.0145], ["C", 0.4935, 0.8351, 0.0138], ["C", 0.5005, 0.3351, 0.0111], ["C", 0.6596, 0.6716, 0.0129], ["C", 0.8302, 0.0021, 0.0132], ["C", 0.6649, 0.1723, 0.012], ["C", 0.832, 0.5054, 0.0146], ["C", 0.9972, 0.8329, 0.0149], ["C", 0.9992, 0.3384, 0.0147], ["Si", 0.1669, 0.6673, 0.0557], ["Si", 0.3337, 0.0007, 0.0556], ["Si", 0.1655, 0.1646, 0.0549], ["Si", 0.3332, 0.5007, 0.0556], ["Si", 0.4989, 0.8335, 0.0551], ["Si", 0.5006, 0.3334, 0.0543], ["Si", 0.6648, 0.6679, 0.0549], ["Si", 0.8327, 1.0, 0.0549], ["Si", 0.666, 0.168, 0.0545], ["Si", 0.8327, 0.5004, 0.0556], ["Si", 0.9997, 0.8335, 0.0558], ["Si", 0.9999, 0.3343, 0.0558], ["C", 0.1667, 0.5, 0.069], ["C", 0.3333, 0.8333, 0.069], ["C", 0.1667, 1.0, 0.069], ["C", 0.3333, 0.3333, 0.069], ["C", 0.5, 0.6667, 0.069], ["C", 0.5, 0.1667, 0.069], ["C", 0.6667, 0.5, 0.069], ["C", 0.8333, 0.8333, 0.069], ["C", 0.6667, 1.0, 0.069], ["C", 0.8333, 0.3333, 0.069], ["C", 0.0, 0.6667, 0.069], ["C", 0.0, 0.1667, 0.069], ["Si", 0.1667, 0.5, 0.1106], ["Si", 0.3333, 0.8333, 0.1106], ["Si", 0.1667, 1.0, 0.1106], ["Si", 0.3333, 0.3333, 0.1106], ["Si", 0.5, 0.6667, 0.1106], ["Si", 0.5, 0.1667, 0.1106], ["Si", 0.6667, 0.5, 0.1106], ["Si", 0.8333, 0.8333, 0.1106], ["Si", 0.6667, 1.0, 0.1106], ["Si", 0.8333, 0.3333, 0.1106], ["Si", 0.0, 0.6667, 0.1106], ["Si", 0.0, 0.1667, 0.1106], ["C", 0.1667, 0.6667, 0.1244], ["C", 0.3333, 0.0, 0.1244], ["C", 0.1667, 0.1667, 0.1244], ["C", 0.3333, 0.5, 0.1244], ["C", 0.5, 0.8333, 0.1244], ["C", 0.5, 0.3333, 0.1244], ["C", 0.6667, 0.6667, 0.1244], ["C", 0.8333, 0.0, 0.1244], ["C", 0.6667, 0.1667, 0.1244], ["C", 0.8333, 0.5, 0.1244], ["C", 0.0, 0.8333, 0.1244], ["C", 0.0, 0.3333, 0.1244], ["Si", 0.1667, 0.6667, 0.1659], ["Si", 0.3333, 0.0, 0.1659], ["Si", 0.1667, 0.1667, 0.1659], ["Si", 0.3333, 0.5, 0.1659], ["Si", 0.5, 0.8333, 0.1659], ["Si", 0.5, 0.3333, 0.1659], ["Si", 0.6667, 0.6667, 0.1659], ["Si", 0.8333, 0.0, 0.1659], ["Si", 0.6667, 0.1667, 0.1659], ["Si", 0.8333, 0.5, 0.1659], ["Si", 0.0, 0.8333, 0.1659], ["Si", 0.0, 0.3333, 0.1659], ["C", 1.0, 0.5, 0.1796], ["C", 0.1667, 0.8333, 0.1796], ["C", 0.0, 0.0, 0.1796], ["C", 0.1667, 0.3333, 0.1796], ["C", 0.3333, 0.6667, 0.1796], ["C", 0.3333, 0.1667, 0.1796], ["C", 0.5, 0.5, 0.1796], ["C", 0.6667, 0.8333, 0.1796], ["C", 0.5, 1.0, 0.1796], ["C", 0.6667, 0.3333, 0.1796], ["C", 0.8333, 0.6667, 0.1796], ["C", 0.8333, 0.1667, 0.1796], ["Si", 1.0, 0.5, 0.2211], ["Si", 0.1667, 0.8333, 0.2211], ["Si", 0.0, 0.0, 0.2211], ["Si", 0.1667, 0.3333, 0.2211], ["Si", 0.3333, 0.6667, 0.2211], ["Si", 0.3333, 0.1667, 0.2211], ["Si", 0.5, 0.5, 0.2211], ["Si", 0.6667, 0.8333, 0.2211], ["Si", 0.5, 1.0, 0.2211], ["Si", 0.6667, 0.3333, 0.2211], ["Si", 0.8333, 0.6667, 0.2211], ["Si", 0.8333, 0.1667, 0.2211], ["C", 0.1667, 0.6667, 0.235], ["C", 0.3333, 0.0, 0.235], ["C", 0.1667, 0.1667, 0.235], ["C", 0.3333, 0.5, 0.235], ["C", 0.5, 0.8333, 0.235], ["C", 0.5, 0.3333, 0.235], ["C", 0.6667, 0.6667, 0.235], ["C", 0.8333, 0.0, 0.235], ["C", 0.6667, 0.1667, 0.235], ["C", 0.8333, 0.5, 0.235], ["C", 0.0, 0.8333, 0.235], ["C", 0.0, 0.3333, 0.235], ["H", 0.1667, 0.6667, 0.2585], ["H", 0.3333, 0.0, 0.2585], ["H", 0.1667, 0.1667, 0.2585], ["H", 0.3333, 0.5, 0.2585], ["H", 0.5, 0.8333, 0.2585], ["H", 0.5, 0.3333, 0.2585], ["H", 0.6667, 0.6667, 0.2585], ["H", 0.8333, 0.0, 0.2585], ["H", 0.6667, 0.1667, 0.2585], ["H", 0.8333, 0.5, 0.2585], ["H", 0.0, 0.8333, 0.2585], ["H", 0.0, 0.3333, 0.2585], ["Si", 0.2346, 0.5805, 0.8155], ["Si", 0.1051, 0.0728, 0.7216], ["O", 0.374, 0.4783, 0.8725], ["N", 0.3064, 0.5892, 0.7213], ["O", 0.4877, 0.4941, 0.6365], ["O", 0.9671, 0.1646, 0.9204], ["O", 0.1926, 0.2146, 0.8948], ["O", 0.4451, 0.8615, 0.7348], ["O", 0.1731, 0.3319, 0.9663], ["O", 0.8541, 0.0522, 0.7958], ["O", 0.3254, 0.1351, 0.9627], ["Si", 0.3108, 0.677, 0.9247], ["O", 0.6389, 0.4938, 0.7906], ["Si", 0.0055, 0.3318, 0.8449], ["O", 0.1136, 0.0255, 0.6885], ["O", 0.6434, 0.8707, 0.9634], ["Si", 0.0096, 0.0931, 0.8087], ["O", 0.8524, 0.2034, 0.6384], ["O", 0.8236, 0.8626, 0.6831], ["O", 0.1777, 0.8498, 0.9658], ["O", 0.5589, 0.0897, 0.8591], ["O", 0.6906, 0.0714, 0.9208], ["Si", 0.6617, 0.1793, 0.7417], ["O", 0.8125, 0.2418, 0.7262], ["O", 0.28, 0.9472, 0.915], ["Si", 0.2283, 0.4967, 0.753], ["O", 0.4957, 0.3819, 0.8381], ["Si", 0.8716, 0.4911, 0.9416], ["O", 0.6766, 0.8107, 0.7715], ["N", 0.4578, 0.8153, 0.9127], ["O", 0.1279, 0.1605, 0.783], ["Ta", 0.6897, 0.645, 0.7607], ["Si", 0.5746, 0.3173, 0.7876], ["O", 0.9873, 0.5133, 0.6382], ["O", 0.8794, 0.6769, 0.7525], ["Si", 0.7704, 0.835, 0.884], ["O", 0.0613, 0.9341, 0.7427], ["O", 0.0517, 0.2177, 0.8329], ["Si", 0.6807, 0.2469, 0.8463], ["Ta", 0.1033, 0.7901, 0.8981], ["N", 0.5673, 0.5691, 0.7302], ["N", 0.4736, 0.9891, 0.9613], ["O", 0.6436, 0.9643, 0.6881], ["O", 0.9189, 0.9899, 0.8761], ["O", 0.3293, 0.689, 0.6366], ["O", 0.6374, 0.2568, 0.8124], ["Si", 0.2906, 0.7427, 0.7202], ["O", 0.8713, 0.3628, 0.9208], ["O", 0.3171, 0.4186, 0.7637], ["O", 0.7108, 0.3279, 0.638], ["O", 0.1076, 0.8124, 0.7905], ["Ta", 0.7038, 0.5557, 0.8409], ["O", 0.1964, 0.348, 0.6378], ["Si", 0.4418, 0.5598, 0.7056], ["O", 0.9619, 0.9478, 0.9638], ["Ta", 0.5098, 0.8884, 0.852], ["Si", 0.2267, 0.3799, 0.8895], ["O", 0.3237, 0.7188, 0.8371], ["O", 0.4011, 0.2361, 0.7843], ["O", 0.9927, 0.7533, 0.6765], ["Si", 0.3298, 0.832, 0.6506], ["O", 0.8752, 0.6639, 0.8186], ["O", 0.0926, 0.8057, 0.8557], ["O", 0.8333, 0.2479, 0.8478], ["Si", 0.3191, 0.9874, 0.9496], ["O", 0.2352, 0.6024, 0.78], ["O", 0.7223, 0.4048, 0.8604], ["O", 0.3001, 0.4715, 0.8187], ["O", 0.8197, 0.6397, 0.6356], ["N", 0.3115, 0.6355, 0.962], ["N", 0.3396, 0.8411, 0.6873], ["O", 0.4738, 0.9762, 0.6372], ["O", 0.9986, 0.5253, 0.9657], ["O", 0.7159, 0.3904, 0.9612], ["O", 0.15, 0.7362, 0.7363], ["O", 0.6675, 0.8468, 0.6374], ["Si", 0.5041, 0.9563, 0.7044], ["O", 0.0886, 0.3821, 0.8764], ["Si", 0.0304, 0.0784, 0.9023], ["O", 0.5784, 0.6366, 0.8322], ["O", 0.1884, 0.8324, 0.6361], ["Si", 0.4286, 0.4874, 0.839], ["Si", 0.845, 0.2032, 0.9309], ["O", 0.994, 0.1357, 0.7205], ["Si", 0.9685, 0.2741, 0.7167], ["N", 0.9329, 0.6637, 0.9224], ["Si", 0.8952, 0.8021, 0.9398], ["Si", 0.0299, 0.812, 0.822], ["Si", 0.8638, 0.3431, 0.6584], ["Si", 0.9071, 0.6005, 0.6597], ["O", 0.5782, 0.9218, 0.8128], ["O", 0.2763, 0.4875, 0.9196], ["O", 0.2627, 0.1935, 0.7334], ["Si", 0.3443, 0.3607, 0.6522], ["O", 0.5446, 0.1163, 0.7147], ["O", 0.065, 0.4794, 0.8255], ["O", 0.997, 0.9667, 0.6376], ["O", 0.0659, 0.3835, 0.7431], ["O", 0.5312, 0.6891, 0.6824], ["O", 0.8493, 0.1966, 0.966], ["O", 0.1726, 0.6605, 0.906], ["Si", 0.5679, 0.9292, 0.9385], ["Si", 0.6873, 0.9588, 0.7856], ["O", 0.9746, 0.3263, 0.6829], ["O", 0.3402, 0.2113, 0.6397], ["Si", 0.3119, 0.478, 0.9549], ["O", 0.77, 0.8085, 0.9195], ["N", 0.6392, 0.853, 0.8687], ["Si", 0.9811, 0.8998, 0.6703], ["O", 0.0421, 0.9367, 0.9153], ["O", 0.3598, 0.4057, 0.6865], ["O", 0.6424, 0.3034, 0.7571], ["O", 0.8159, 0.6782, 0.9663], ["O", 0.8416, 0.462, 0.6808], ["Si", 0.6685, 0.8402, 0.6728], ["O", 0.013, 0.954, 0.822], ["Si", 0.0545, 0.7891, 0.7556], ["O", 0.4643, 0.4887, 0.9635], ["O", 0.6532, 0.0592, 0.7645], ["O", 0.7796, 0.6947, 0.871], ["Si", 0.2802, 0.253, 0.7666]]}, "structure_after_r2scan": {"lattice_angstrom": [[9.228, 5.328, 0.0], [-9.228, 5.328, 0.0], [0.0, 0.0, 45.542]], "sites_fractional": [["Si", 0.0021, 0.5043, 0.6003], ["Si", 0.1709, 0.8345, 0.6004], ["Si", 0.0013, 0.994, 0.6024], ["Si", 0.1712, 0.3348, 0.6022], ["Si", 0.3351, 0.6671, 0.6007], ["Si", 0.3372, 0.1734, 0.6034], ["Si", 0.503, 0.5007, 0.6009], ["Si", 0.6681, 0.8353, 0.602], ["Si", 0.4996, 0.9979, 0.6016], ["Si", 0.675, 0.3296, 0.6032], ["Si", 0.8312, 0.6604, 0.6001], ["Si", 0.837, 0.1703, 0.6029], ["C", 0.1686, 0.6671, 0.587], ["C", 0.3355, 0.0052, 0.5884], ["C", 0.1666, 0.165, 0.5889], ["C", 0.3355, 0.5009, 0.5875], ["C", 0.502, 0.8333, 0.5874], ["C", 0.507, 0.3341, 0.5888], ["C", 0.6684, 0.6686, 0.5882], ["C", 0.8372, 0.0021, 0.5895], ["C", 0.6675, 0.1623, 0.5883], ["C", 0.8344, 0.4974, 0.5867], ["C", 0.0007, 0.8292, 0.5879], ["C", 0.0044, 0.3367, 0.5889], ["Si", 0.1665, 0.6663, 0.546], ["Si", 0.3339, 0.0019, 0.5467], ["Si", 0.1665, 0.1661, 0.547], ["Si", 0.3334, 0.5003, 0.5464], ["Si", 0.5006, 0.8334, 0.5464], ["Si", 0.5016, 0.3328, 0.547], ["Si", 0.6665, 0.6669, 0.5465], ["Si", 0.834, 0.0008, 0.5472], ["Si", 0.6663, 0.1654, 0.5468], ["Si", 0.8331, 0.499, 0.546], ["Si", 0.0003, 0.8325, 0.5464], ["Si", 0.001, 0.3339, 0.5468], ["C", 0.1667, 0.5, 0.5327], ["C", 0.3333, 0.8333, 0.5327], ["C", 0.1667, 1.0, 0.5327], ["C", 0.3333, 0.3333, 0.5327], ["C", 0.5, 0.6667, 0.5327], ["C", 0.5, 0.1667, 0.5327], ["C", 0.6667, 0.5, 0.5327], ["C", 0.8333, 0.8333, 0.5327], ["C", 0.6667, 1.0, 0.5327], ["C", 0.8333, 0.3333, 0.5327], ["C", 0.0, 0.6667, 0.5327], ["C", 0.0, 0.1667, 0.5327], ["Si", 0.1667, 0.5, 0.4912], ["Si", 0.3333, 0.8333, 0.4912], ["Si", 0.1667, 1.0, 0.4912], ["Si", 0.3333, 0.3333, 0.4912], ["Si", 0.5, 0.6667, 0.4912], ["Si", 0.5, 0.1667, 0.4912], ["Si", 0.6667, 0.5, 0.4912], ["Si", 0.8333, 0.8333, 0.4912], ["Si", 0.6667, 1.0, 0.4912], ["Si", 0.8333, 0.3333, 0.4912], ["Si", 0.0, 0.6667, 0.4912], ["Si", 0.0, 0.1667, 0.4912], ["C", 0.1667, 0.6667, 0.4773], ["C", 0.3333, 0.0, 0.4773], ["C", 0.1667, 0.1667, 0.4773], ["C", 0.3333, 0.5, 0.4773], ["C", 0.5, 0.8333, 0.4773], ["C", 0.5, 0.3333, 0.4773], ["C", 0.6667, 0.6667, 0.4773], ["C", 0.8333, 0.0, 0.4773], ["C", 0.6667, 0.1667, 0.4773], ["C", 0.8333, 0.5, 0.4773], ["C", 0.0, 0.8333, 0.4773], ["C", 0.0, 0.3333, 0.4773], ["Si", 0.1667, 0.6667, 0.4359], ["Si", 0.3333, 0.0, 0.4359], ["Si", 0.1667, 0.1667, 0.4359], ["Si", 0.3333, 0.5, 0.4359], ["Si", 0.5, 0.8333, 0.4359], ["Si", 0.5, 0.3333, 0.4359], ["Si", 0.6667, 0.6667, 0.4359], ["Si", 0.8333, 0.0, 0.4359], ["Si", 0.6667, 0.1667, 0.4359], ["Si", 0.8333, 0.5, 0.4359], ["Si", 0.0, 0.8333, 0.4359], ["Si", 0.0, 0.3333, 0.4359], ["C", 1.0, 0.5, 0.4222], ["C", 0.1667, 0.8333, 0.4222], ["C", 0.0, 0.0, 0.4222], ["C", 0.1667, 0.3333, 0.4222], ["C", 0.3333, 0.6667, 0.4222], ["C", 0.3333, 0.1667, 0.4222], ["C", 0.5, 0.5, 0.4222], ["C", 0.6667, 0.8333, 0.4222], ["C", 0.5, 1.0, 0.4222], ["C", 0.6667, 0.3333, 0.4222], ["C", 0.8333, 0.6667, 0.4222], ["C", 0.8333, 0.1667, 0.4222], ["Si", 1.0, 0.5, 0.3806], ["Si", 0.1667, 0.8333, 0.3806], ["Si", 0.0, 0.0, 0.3806], ["Si", 0.1667, 0.3333, 0.3806], ["Si", 0.3333, 0.6667, 0.3806], ["Si", 0.3333, 0.1667, 0.3806], ["Si", 0.5, 0.5, 0.3806], ["Si", 0.6667, 0.8333, 0.3806], ["Si", 0.5, 1.0, 0.3806], ["Si", 0.6667, 0.3333, 0.3806], ["Si", 0.8333, 0.6667, 0.3806], ["Si", 0.8333, 0.1667, 0.3806], ["C", 0.1667, 0.6667, 0.3667], ["C", 0.3333, 0.0, 0.3667], ["C", 0.1667, 0.1667, 0.3667], ["C", 0.3333, 0.5, 0.3667], ["C", 0.5, 0.8333, 0.3667], ["C", 0.5, 0.3333, 0.3667], ["C", 0.6667, 0.6667, 0.3667], ["C", 0.8333, 0.0, 0.3667], ["C", 0.6667, 0.1667, 0.3667], ["C", 0.8333, 0.5, 0.3667], ["C", 0.0, 0.8333, 0.3667], ["C", 0.0, 0.3333, 0.3667], ["H", 0.1667, 0.6667, 0.3432], ["H", 0.3333, 0.0, 0.3432], ["H", 0.1667, 0.1667, 0.3432], ["H", 0.3333, 0.5, 0.3432], ["H", 0.5, 0.8333, 0.3432], ["H", 0.5, 0.3333, 0.3432], ["H", 0.6667, 0.6667, 0.3432], ["H", 0.8333, 0.0, 0.3432], ["H", 0.6667, 0.1667, 0.3432], ["H", 0.8333, 0.5, 0.3432], ["H", 0.0, 0.8333, 0.3432], ["H", 0.0, 0.3333, 0.3432], ["Si", 0.9989, 0.5045, 0.0013], ["Si", 0.1641, 0.8335, 0.0019], ["Si", 0.989, 0.9878, 0.9988], ["Si", 0.1604, 0.3268, 0.0022], ["Si", 0.3277, 0.6655, 0.9997], ["Si", 0.3301, 0.1614, 0.9987], ["Si", 0.496, 0.4987, 0.9999], ["Si", 0.6591, 0.8399, 0.9984], ["Si", 0.4954, 0.9991, 0.9993], ["Si", 0.6754, 0.3439, 0.9969], ["Si", 0.8288, 0.6688, 0.0017], ["Si", 0.8341, 0.17, 0.0008], ["C", 0.1656, 0.6679, 0.0143], ["C", 0.3321, 0.0005, 0.0147], ["C", 0.161, 0.1589, 0.0125], ["C", 0.3296, 0.4983, 0.0143], ["C", 0.4938, 0.8327, 0.0138], ["C", 0.5003, 0.3326, 0.0111], ["C", 0.6602, 0.6695, 0.0127], ["C", 0.8299, 0.0002, 0.0133], ["C", 0.665, 0.1697, 0.0119], ["C", 0.8321, 0.5032, 0.0147], ["C", 0.9973, 0.8311, 0.015], ["C", 0.9991, 0.336, 0.0146], ["Si", 0.1669, 0.667, 0.0556], ["Si", 0.3335, 0.0003, 0.0555], ["Si", 0.1653, 0.1641, 0.0548], ["Si", 0.333, 0.5003, 0.0555], ["Si", 0.4987, 0.833, 0.0551], ["Si", 0.5005, 0.3327, 0.0542], ["Si", 0.6649, 0.6675, 0.0548], ["Si", 0.8326, 0.9996, 0.0549], ["Si", 0.6659, 0.1675, 0.0544], ["Si", 0.8328, 0.5001, 0.0555], ["Si", 0.9997, 0.833, 0.0557], ["Si", 0.9999, 0.334, 0.0557], ["C", 0.1667, 0.5, 0.069], ["C", 0.3333, 0.8333, 0.069], ["C", 0.1667, 1.0, 0.069], ["C", 0.3333, 0.3333, 0.069], ["C", 0.5, 0.6667, 0.069], ["C", 0.5, 0.1667, 0.069], ["C", 0.6667, 0.5, 0.069], ["C", 0.8333, 0.8333, 0.069], ["C", 0.6667, 1.0, 0.069], ["C", 0.8333, 0.3333, 0.069], ["C", 0.0, 0.6667, 0.069], ["C", 0.0, 0.1667, 0.069], ["Si", 0.1667, 0.5, 0.1106], ["Si", 0.3333, 0.8333, 0.1106], ["Si", 0.1667, 1.0, 0.1106], ["Si", 0.3333, 0.3333, 0.1106], ["Si", 0.5, 0.6667, 0.1106], ["Si", 0.5, 0.1667, 0.1106], ["Si", 0.6667, 0.5, 0.1106], ["Si", 0.8333, 0.8333, 0.1106], ["Si", 0.6667, 1.0, 0.1106], ["Si", 0.8333, 0.3333, 0.1106], ["Si", 0.0, 0.6667, 0.1106], ["Si", 0.0, 0.1667, 0.1106], ["C", 0.1667, 0.6667, 0.1244], ["C", 0.3333, 0.0, 0.1244], ["C", 0.1667, 0.1667, 0.1244], ["C", 0.3333, 0.5, 0.1244], ["C", 0.5, 0.8333, 0.1244], ["C", 0.5, 0.3333, 0.1244], ["C", 0.6667, 0.6667, 0.1244], ["C", 0.8333, 0.0, 0.1244], ["C", 0.6667, 0.1667, 0.1244], ["C", 0.8333, 0.5, 0.1244], ["C", 0.0, 0.8333, 0.1244], ["C", 0.0, 0.3333, 0.1244], ["Si", 0.1667, 0.6667, 0.1659], ["Si", 0.3333, 0.0, 0.1659], ["Si", 0.1667, 0.1667, 0.1659], ["Si", 0.3333, 0.5, 0.1659], ["Si", 0.5, 0.8333, 0.1659], ["Si", 0.5, 0.3333, 0.1659], ["Si", 0.6667, 0.6667, 0.1659], ["Si", 0.8333, 0.0, 0.1659], ["Si", 0.6667, 0.1667, 0.1659], ["Si", 0.8333, 0.5, 0.1659], ["Si", 0.0, 0.8333, 0.1659], ["Si", 0.0, 0.3333, 0.1659], ["C", 1.0, 0.5, 0.1796], ["C", 0.1667, 0.8333, 0.1796], ["C", 0.0, 0.0, 0.1796], ["C", 0.1667, 0.3333, 0.1796], ["C", 0.3333, 0.6667, 0.1796], ["C", 0.3333, 0.1667, 0.1796], ["C", 0.5, 0.5, 0.1796], ["C", 0.6667, 0.8333, 0.1796], ["C", 0.5, 1.0, 0.1796], ["C", 0.6667, 0.3333, 0.1796], ["C", 0.8333, 0.6667, 0.1796], ["C", 0.8333, 0.1667, 0.1796], ["Si", 1.0, 0.5, 0.2211], ["Si", 0.1667, 0.8333, 0.2211], ["Si", 0.0, 0.0, 0.2211], ["Si", 0.1667, 0.3333, 0.2211], ["Si", 0.3333, 0.6667, 0.2211], ["Si", 0.3333, 0.1667, 0.2211], ["Si", 0.5, 0.5, 0.2211], ["Si", 0.6667, 0.8333, 0.2211], ["Si", 0.5, 1.0, 0.2211], ["Si", 0.6667, 0.3333, 0.2211], ["Si", 0.8333, 0.6667, 0.2211], ["Si", 0.8333, 0.1667, 0.2211], ["C", 0.1667, 0.6667, 0.235], ["C", 0.3333, 0.0, 0.235], ["C", 0.1667, 0.1667, 0.235], ["C", 0.3333, 0.5, 0.235], ["C", 0.5, 0.8333, 0.235], ["C", 0.5, 0.3333, 0.235], ["C", 0.6667, 0.6667, 0.235], ["C", 0.8333, 0.0, 0.235], ["C", 0.6667, 0.1667, 0.235], ["C", 0.8333, 0.5, 0.235], ["C", 0.0, 0.8333, 0.235], ["C", 0.0, 0.3333, 0.235], ["H", 0.1667, 0.6667, 0.2585], ["H", 0.3333, 0.0, 0.2585], ["H", 0.1667, 0.1667, 0.2585], ["H", 0.3333, 0.5, 0.2585], ["H", 0.5, 0.8333, 0.2585], ["H", 0.5, 0.3333, 0.2585], ["H", 0.6667, 0.6667, 0.2585], ["H", 0.8333, 0.0, 0.2585], ["H", 0.6667, 0.1667, 0.2585], ["H", 0.8333, 0.5, 0.2585], ["H", 0.0, 0.8333, 0.2585], ["H", 0.0, 0.3333, 0.2585], ["Si", 0.2404, 0.5658, 0.8153], ["Si", 0.1102, 0.0623, 0.7212], ["O", 0.3781, 0.4651, 0.8726], ["N", 0.311, 0.5786, 0.7211], ["O", 0.4871, 0.4895, 0.6364], ["O", 0.9641, 0.1553, 0.9195], ["O", 0.1939, 0.2057, 0.8956], ["O", 0.4456, 0.8499, 0.7349], ["O", 0.1738, 0.3284, 0.966], ["O", 0.8572, 0.0381, 0.7962], ["O", 0.3253, 0.1314, 0.9626], ["Si", 0.3128, 0.6708, 0.9248], ["O", 0.6434, 0.4794, 0.7911], ["Si", 0.0096, 0.3185, 0.8446], ["O", 0.1201, 0.0169, 0.688], ["O", 0.6429, 0.866, 0.9633], ["Si", 0.0132, 0.0798, 0.8088], ["O", 0.8512, 0.1992, 0.6384], ["O", 0.8282, 0.859, 0.683], ["O", 0.176, 0.8469, 0.9658], ["O", 0.5638, 0.0756, 0.8599], ["O", 0.6892, 0.0663, 0.9211], ["Si", 0.6652, 0.165, 0.7422], ["O", 0.815, 0.225, 0.7265], ["O", 0.2806, 0.9403, 0.9149], ["Si", 0.2321, 0.4852, 0.7526], ["O", 0.4989, 0.3655, 0.8386], ["Si", 0.8719, 0.4843, 0.9417], ["O", 0.6772, 0.7951, 0.7723], ["N", 0.4593, 0.809, 0.9124], ["O", 0.1302, 0.1468, 0.7828], ["Ta", 0.6918, 0.6305, 0.7612], ["Si", 0.5776, 0.3029, 0.788], ["O", 0.987, 0.5105, 0.6382], ["O", 0.8817, 0.6641, 0.7528], ["Si", 0.7744, 0.8228, 0.884], ["O", 0.0615, 0.9207, 0.7419], ["O", 0.0567, 0.2039, 0.8333], ["Si", 0.6839, 0.2317, 0.8466], ["Ta", 0.1051, 0.781, 0.8983], ["N", 0.57, 0.5528, 0.7306], ["N", 0.4712, 0.9824, 0.9612], ["O", 0.6437, 0.9542, 0.6883], ["O", 0.9237, 0.9774, 0.8761], ["O", 0.3292, 0.6851, 0.6366], ["O", 0.6366, 0.239, 0.8129], ["Si", 0.2925, 0.7306, 0.7199], ["O", 0.8719, 0.3559, 0.921], ["O", 0.3179, 0.4036, 0.763], ["O", 0.7109, 0.3251, 0.6379], ["O", 0.1114, 0.8015, 0.7901], ["Ta", 0.709, 0.5422, 0.8412], ["O", 0.1982, 0.3441, 0.638], ["Si", 0.4468, 0.5491, 0.7059], ["O", 0.9587, 0.9435, 0.9641], ["Ta", 0.5128, 0.8739, 0.8526], ["Si", 0.2303, 0.3712, 0.8897], ["O", 0.3283, 0.7032, 0.8371], ["O", 0.4045, 0.2237, 0.7844], ["O", 0.9935, 0.7465, 0.6762], ["Si", 0.3306, 0.828, 0.6506], ["O", 0.8802, 0.6509, 0.8187], ["O", 0.0994, 0.7963, 0.8554], ["O", 0.8373, 0.2339, 0.8471], ["Si", 0.3181, 0.9832, 0.9496], ["O", 0.2421, 0.5902, 0.78], ["O", 0.7267, 0.3902, 0.8605], ["O", 0.3053, 0.4561, 0.8186], ["O", 0.8184, 0.6354, 0.6358], ["N", 0.3117, 0.6304, 0.9618], ["N", 0.341, 0.8319, 0.6873], ["O", 0.4738, 0.973, 0.6374], ["O", 0.9987, 0.5193, 0.9658], ["O", 0.7164, 0.3856, 0.9613], ["O", 0.1511, 0.722, 0.7362], ["O", 0.6675, 0.8404, 0.6376], ["Si", 0.5045, 0.9461, 0.7046], ["O", 0.0928, 0.3733, 0.8761], ["Si", 0.0309, 0.0693, 0.9027], ["O", 0.5828, 0.6203, 0.8321], ["O", 0.1898, 0.8301, 0.6362], ["Si", 0.4325, 0.4711, 0.8392], ["Si", 0.8448, 0.1962, 0.9309], ["O", 0.004, 0.1311, 0.7196], ["Si", 0.9724, 0.2661, 0.7163], ["N", 0.9354, 0.6569, 0.9226], ["Si", 0.8989, 0.7984, 0.9402], ["Si", 0.0348, 0.7998, 0.8218], ["Si", 0.8623, 0.3378, 0.6583], ["Si", 0.9051, 0.5937, 0.6595], ["O", 0.5817, 0.9092, 0.8135], ["O", 0.2815, 0.483, 0.9193], ["O", 0.2681, 0.1782, 0.7335], ["Si", 0.3457, 0.3548, 0.6521], ["O", 0.5471, 0.1058, 0.7154], ["O", 0.0699, 0.4646, 0.8248], ["O", 0.999, 0.9644, 0.6376], ["O", 0.0685, 0.3762, 0.7426], ["O", 0.5402, 0.6789, 0.6831], ["O", 0.852, 0.1904, 0.9659], ["O", 0.1738, 0.652, 0.9059], ["Si", 0.5666, 0.9238, 0.9386], ["Si", 0.69, 0.9444, 0.7861], ["O", 0.9745, 0.3218, 0.6829], ["O", 0.3414, 0.2063, 0.6394], ["Si", 0.3135, 0.4738, 0.955], ["O", 0.7716, 0.7994, 0.9195], ["N", 0.6422, 0.8377, 0.8688], ["Si", 0.9845, 0.8945, 0.6699], ["O", 0.0442, 0.9299, 0.9166], ["O", 0.363, 0.3961, 0.6866], ["O", 0.6486, 0.2898, 0.7579], ["O", 0.8195, 0.674, 0.9663], ["O", 0.8402, 0.4564, 0.6808], ["Si", 0.6713, 0.8323, 0.6728], ["O", 0.0157, 0.9403, 0.8218], ["Si", 0.0563, 0.7767, 0.7552], ["O", 0.4659, 0.4855, 0.9636], ["O", 0.6561, 0.0429, 0.7645], ["O", 0.7835, 0.682, 0.8712], ["Si", 0.2831, 0.2391, 0.7665]]}, "definitions": "The barrier for holes is the channel's valence edge less the insulator's, and that for electrons is the insulator's conduction edge less the channel's. By our own rule, the glass's valence edge passes over one filled level for every 20 anions, which in oxides usually puts it 0.2 to 0.7 eV under the highest, and with nitrogen can put it further. Its conduction edge passes over up to as many empty levels that are spread over fewer than ten atoms.", "run_times": ["r²SCAN and HSE06 on the channel's crystal (8 atoms): 8 s on 16 vCPUs (Intel Xeon).", "melt, quench and vibrations of the glass with PET-MAD, 6 runs (115 atoms): 2,370 to 4,252 s each on 4 vCPUs (AMD EPYC).", "r²SCAN relaxation of the glass in the DFT code, 6 runs (115 atoms): 132 to 365 s each on 16 vCPUs (AMD EPYC, Intel Xeon).", "levels of the glass in the DFT code, once with HSE06 and twice with dielectric-dependent PBE0, 6 runs (115 atoms): 312 to 806 s each on 16 vCPUs (AMD EPYC, Intel Xeon).", "melt and quench of the insulator on the channel with PET-MAD, 10 runs (289 atoms): 1,207 to 1,641 s each on 16 vCPUs (AMD EPYC, Intel Xeon).", "r²SCAN relaxation of the stack in the DFT code, 10 runs (385 atoms): 187 to 499 s each on 16 vCPUs (AMD EPYC, Intel Xeon)."]}